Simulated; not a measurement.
{"formula": "Pu2H2I3Br", "space_group": "P3m1", "property": "relaxed structure and formation energy", "method": {"name": "r²SCAN+rVV10", "program": "dft", "known_error": "On compounds of Pa to Cm in our tests, with or without rVV10, it missed over 50 measured formation enthalpies by 0.07 to 0.08 eV per atom and 147 volumes by 2.2% on average."}, "notes": ["A learned potential took the relaxation's first steps, and DFT finished it. No distortion of lower symmetry was looked for, except any that an order of spins or orbitals brings, so the crystal may be unstable against one.", "The values with spin–orbit coupling rest on a further run, with no atom moved and the spins started along c. All the others leave it out. With Pa to Cm we haven't tested the coupling's effect on the formation energy against measurement, and it can differ much between functionals and between programs.", "The hull is built from a list of measured and predicted phases of these elements, in the same method. Most of those were relaxed by a learned potential and then loosely by DFT, which in a few left the potential's cell as it was.", "In our tests the cohesive energies of Th to Cm missed by up to 1 eV per atom.", "The density takes Pu's mass number as 244.", "The formation energy leaves out zero-point energy, which matters with so much hydrogen.", "A label such as Pu1 counts that element's sites, in the structure's order.", "Our list of phases has no other structure of this formula, so none was compared.", "A partly filled 5f shell has several states in r²SCAN, and a calculation can end in one that is up to 0.1 eV per atom above the lowest, with another gap and another ranking of the magnetic orders.", "The moments on plutonium are the spins alone, without the orbital moment, which opposes the spin and is usually as large or larger. The real moments on plutonium, and their order, may be quite different, or they may vanish. With five 5f electrons plutonium's real moment is about 1 μB at most, and with six it is zero, so a larger spin here doesn't mean a larger real moment.", "Plutonium has no stable isotope, so this crystal is radioactive.", "Its gap is called direct or indirect in the zone of the magnetic cell, which is twice as large as the crystal's primitive cell and folds its bands. r²SCAN puts the filled 5f levels of plutonium too high and the empty ones too low, so the real gap may be much wider than r²SCAN's, as it was by 1.5 to 2 eV in our tests of three dioxides.", "With spin–orbit coupling a gap in r²SCAN+rVV10 is usually too narrow, so it needn't be nearer the real one than the gap without.", "r²SCAN+rVV10 can choose the wrong magnetic order, or give one to a crystal that really has none."], "caution": "Some of these results are doubtful; see the notes after them.", "structure": {"cell": {"a": 4.038, "c": 15.087}, "sites": [["Pu", "1a", 0, 0, 0], ["Pu", "1a", 0, 0, 0.4845], ["H", "1b", "1/3", "2/3", 0.487], ["H", "1c", "2/3", "1/3", 0.9999], ["I", "1b", "1/3", "2/3", 0.1431], ["I", "1b", "1/3", "2/3", 0.8568], ["I", "1c", "2/3", "1/3", 0.6283], ["Br", "1c", "2/3", "1/3", 0.3593]], "relaxed_in": "r²SCAN+rVV10", "before_relaxation": {"source": "a calculated one from the Open Quantum Materials Database", "space_group": "P3m1", "cell": {"a": 4.001, "c": 15.623}, "sites": [["Pu", "1a", 0, 0, 0], ["Pu", "1a", 0, 0, 0.4904], ["H", "1b", "1/3", "2/3", 0.4938], ["H", "1c", "2/3", "1/3", 0.9997], ["I", "1b", "1/3", "2/3", 0.1375], ["I", "1b", "1/3", "2/3", 0.8625], ["I", "1c", "2/3", "1/3", 0.6288], ["Br", "1c", "2/3", "1/3", 0.3695]]}}, "values": {"formation_energy_eV_per_atom": -1.299, "energy_above_hull_meV_per_atom": 2, "cohesive_energy_eV_per_atom": 3.54, "band_gap_eV": 0.61, "gap_is_direct": false, "least_direct_gap_eV": 0.63, "density_g_per_cm3": 7.41, "volume_Å3_per_atom": 26.63, "magnetic_order": "antiferromagnetic", "kind_of_order_is_decided_in_this_method": true, "net_moment_μB_per_formula_unit": 0.0, "formation_energy_with_spin_orbit_eV_per_atom": -1.274, "band_gap_with_spin_orbit_eV": 0.44, "dimensions_of_bonding": 2, "is_polar": true, "nearest_neighbours_Å": {"Pu–H": 2.33, "Pu–Br": 3.0, "H–I": 3.16, "Pu–I": 3.18}, "neighbours": {"Pu1": "3 H at 2.33 Å and 6 I at 3.18 Å [PuH₃I₆ tricapped trigonal prism]", "Pu2": "3 H at 2.33 Å, 3 Br at 3.00 Å and 3 I at 3.18 Å", "H1 and H2": "3 Pu at 2.33 Å", "I1 and I2": "3 Pu at 3.18 Å", "I3": "3 H at 3.16 Å and 3 Pu at 3.18 Å", "Br": "3 Pu at 3.00 Å"}, "lowest_mixture_of_other_formulas": [{"formula": "PuHI2", "space_group": "R3m", "share_of_atoms": 0.75, "formation_energy_eV_per_atom": -1.219, "structure_is_from": "Alexandria"}, {"formula": "PuHBr2", "space_group": "R3m", "share_of_atoms": 0.25, "formation_energy_eV_per_atom": -1.549, "structure_is_from": "Alexandria"}], "energy_above_that_mixture_meV_per_atom": 2}, "notes_on_the_results": {"notes": ["Through its 3 H and 6 I, Pu1 shares faces with 6 Pu. Through its 3 H, 3 I and 3 Br, Pu2 shares faces with 6 Pu.", "The strongest bonds, judged by their lengths, form layers, and the shortest contact between those is I–Br at 4.01 Å.", "The formation energy is relative to distorted δ-Pu (not its usual form, antiferromagnetic in r²SCAN+rVV10, unlike the real metal), H₂ molecules, solid I₂ and solid Br₂.", "In its magnetic order, a distortion shifts atoms by up to 0.02 Å, which is averaged out in the structure that is given.", "Spin–orbit coupling changes the gap by at most a third, and on average narrows the direct gaps by under a third of the least one, so the bands are taken not to be inverted by it."]}, "run_times": {"relaxation_and_ground_state": ["The learned potential PET-OMat, first guess at the structure, which DFT may not use (8 atoms): 7 s on 4 vCPUs (AMD EPYC).", "r²SCAN+rVV10 single point, 10 runs (spin-polarised): from 62 s (8 atoms, 72 k-points, light settings) to 2.6 min (16 atoms, 49 k-points, light settings) on 4 vCPUs (Intel Xeon), summing to 18 min.", "r²SCAN+rVV10 single point, 12 runs (spin-polarised): from 37 s (16 atoms, 36 k-points, light settings) to 6.5 min (32 atoms, 36 k-points, light settings) on 16 vCPUs (Intel Xeon), summing to 38 min.", "r²SCAN+rVV10 relaxation, 10 runs (spin-polarised): from 2.4 min (8 atoms, 576 k-points, 2 steps) to 63 min (32 atoms, 24 k-points, 10 steps) on 16 vCPUs (Intel Xeon), summing to 2.4 h.", "r²SCAN+rVV10 relaxation (32 atoms, 72 k-points, spin-polarised, 5 steps): 60 min on 32 vCPUs (Intel Xeon).", "r²SCAN+rVV10 relaxation, with its SCF unconverged (32 atoms, 72 k-points, spin-polarised): 11 min on 16 vCPUs (AMD EPYC).", "r²SCAN+rVV10 single point with band energies, 3 runs (16 atoms, spin-polarised): from 2.7 min (30 k-points, bands at 12 k-points) to 7.7 min (144 k-points, bands at 52 k-points) on 16 vCPUs, summing to 17 min.", "r²SCAN+rVV10+SOC single point with band energies, 2 runs (16 atoms, 30 k-points): 5.9 min (bands at 12 k-points) and 30 min (with a search for the band edges over many further k-points) on 16 vCPUs (Intel Xeon).", "Together these used 98 vCPU-hours."]}}